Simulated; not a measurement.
{"compound": "Ga2(OtBu)2(Me)2Cl2", "formula": "C10H24Cl2Ga2O2", "g_per_mol": 386.6, "ligands_with_charges_guessed_from_their_bond_lengths": {"OtBu": "CC(C)(C)[O-], bound by 1 O to 2 metal atoms", "Me": "[CH3-], bound by 1 C", "Cl": "[Cl-], bound by 1 Cl"}, "crystal": "The start is a measured structure (at 150 K, Caroline E. Knapp et al., 2011, doi:10.1021/ic201167r; COD 4326361). As it's used here, it's in P2_1/c and is made of molecules, with 2 C10H24Cl2Ga2O2 in a primitive cell.", "method": "Plane-wave PAW DFT in VASP 6.6.1, at 520 eV, without spin–orbit coupling. rev-vdW-DF2 relaxed the crystal, with its cell and in its starting symmetry unless a mode at Γ proved clearly unstable, and the free molecule. r²SCAN-D4, r²SCAN+rVV10 and, in all but the dearest crystals, PBE0-D4 are single points on those structures. The compound is taken to stay this crystal and to evaporate whole: melting, other crystal forms, the loss of a ligand and decomposition weren't calculated, so a value doesn't show that it can be sublimed. Each molecule is in a cube that keeps it over 9 Å from its images, with a dipole correction. The crystal's k-mesh is 3×2×1 for its energies, in a primitive cell of 7.0×8.0×15.1 Å. PBE0's exact exchange is cut off at 7 Å in both phases. No other size of molecule was tried in the vapour. Its vibrations weren't calculated, so it has no vapour pressure, and the crystal's stability is untested.", "known_errors": ["In a check against measurements, rev-vdW-DF2 met our marks for enthalpies and temperatures, but missed our mark for changes between like compounds. They're mostly halides, carbonyls, cyclopentadienyls and β-diketonates, with no amide or alkoxide. Some vibrations, single points and gases' shapes were redone after its first scores.", "On 69 measured crystals the enthalpy's mean error was 13% in rev-vdW-DF2, 13% in r²SCAN-D4, 19% in r²SCAN+rVV10 and 11% in PBE0-D4, with biases of +8%, +3%, +17% and +3%. Part of that is the measurements', as two of one compound differ by 13% on average, in the 39 that have several. In rev-vdW-DF2 the change between 92 like pairs was off by 14 kJ/mol (81% of its mean size), with the right sign in 40 of the 53 changes of 10 kJ/mol or more.", "On 29, the kelvins at which a measured pressure is reached were off by 8%, 12%, 8% and 12%, in that order of methods, and the pressures by a mean 1.0, 1.6, 1.0 and 1.7 powers of ten. For the 16 metal-organics, hypothetical packings included, log10 of the calculated pressure over the measured one averaged +1.2, +1.9, +0.1 and +2.4, and 9 M(acac)3's entropies of sublimation were 12 to 20% too high, which r²SCAN+rVV10's high enthalpies offset.", "Hypothetical packings were off by 24% in 25 enthalpies and 15% in 6 temperatures, in rev-vdW-DF2. The worst temperature, ZrBr4's, was off by -44%.", "A second DFT program, our DFT code, repeated 44 early crystals' static energies on the same structures. It differed by a mean 1.5% in r²SCAN+rVV10, but was always lower in rev-vdW-DF2: by 4 to 7% for compounds with carbon, and by up to 18% for halides.", "In small crystals, 680 eV (six tested) or finer grids (five) moved the static energies by 0.6% at most. Another 3 Å on the least vacuum and the mesh's least repeat (eleven) moved them by up to 0.3%, or 2% in SbI3. A larger cell for the vibrations moved six crystals' entropies by up to 1.6%, and their lowest optical modes by up to 7%, but in 39 whose first cell had forces of over 0.04 eV/Å it moved the entropy by up to 6%, and in 17 of those a low mode by 10 to 58%. ", "For a random 30 early molecules of over 35 atoms, a longer search of the gas's shapes, from another seed, gained at most 0.6 kJ/mol (0.3% of the static energy). "], "spin": {"net_unpaired_electrons": "0", "about": "No other spin of the crystal's own molecule was calculated. The monomer's spin was chosen separately."}, "sublimation": [{"change": "Ga2(OtBu)2(Me)2Cl2, crystal → Ga2(OtBu)2(Me)2Cl2, gas", "static_energy_kJ_per_mol": {"rev-vdW-DF2": 105.4, "r²SCAN-D4": 96.5, "r²SCAN+rVV10": 105.7, "PBE0-D4": 100.2, "range": "9.2 kJ/mol, 9% of their mean size"}, "enthalpy_at_298_K_kJ_per_mol_guessed_as_2RT_less": {"rev-vdW-DF2": 100.5, "r²SCAN-D4": 91.6, "r²SCAN+rVV10": 100.7, "PBE0-D4": 95.3, "range": "9.1 kJ/mol, 9% of their mean size"}}, {"change": "1/2 Ga2(OtBu)2(Me)2Cl2, crystal → GaC5ClH12O (the monomer), gas", "static_energy_kJ_per_mol": {"rev-vdW-DF2": 151.1, "r²SCAN-D4": 161.5, "r²SCAN+rVV10": 168.5, "PBE0-D4": 161.5, "range": "17.4 kJ/mol, 11% of their mean size"}, "enthalpy_at_298_K_kJ_per_mol_guessed_as_2RT_less": {"rev-vdW-DF2": 146.1, "r²SCAN-D4": 156.6, "r²SCAN+rVV10": 163.6, "PBE0-D4": 156.5, "range": "17.5 kJ/mol, 11% of their mean size"}}], "parts_of_the_first_static_energy_kJ_per_mol": {"parting_the_rigid_molecules_in_rev-vdW-DF2": 109.0, "their_relaxing_in_the_gas_in_rev-vdW-DF2": -3.6, "the_D4_term_of_r²SCAN-D4": 59.6, "the_D4_term_of_PBE0-D4": 96.2}, "in_rev-vdW-DF2": {"mean_bonds_Å": {"measured": {"Ga–Cl": 2.186, "Ga–O": 1.913, "Ga–C": 1.929}, "relaxed_crystal": {"Ga–Cl": 2.217, "Ga–O": 1.937, "Ga–C": 1.946}, "gas": {"Ga–Cl": 2.19, "Ga–O": 1.945, "Ga–C": 1.952}}, "crystal": {"density_g_per_cm3": 1.519, "short_contacts_between_molecules_Å": {"Cl···H": 2.73, "H···H": 2.39, "C···H": 3.02}, "space_group": "P2_1/c", "hall_symbol": "-P 2ybc", "cell_Å_and_degrees": [7.046, 15.11, 9.801, 90.0, 125.879, 90.0], "fractional_sites": "Ga 0.6297 0.5335 0.6762; Cl 0.9683 0.5930 0.7566; O 0.4069 0.5732 0.4462; C 0.4324 0.7310 0.4870; C 0.0777 0.6458 0.4196; C 0.1532 0.6636 0.2003; C 0.2650 0.6543 0.3879; C 0.5484 0.5327 0.8347; H 0.5170 0.7235 0.6233; H 0.3359 0.7941 0.4463; H 0.5712 0.7334 0.4674; H 0.9653 0.5881 0.3518; H 0.9679 0.7058 0.3751; H 0.1565 0.6375 0.5545; H 0.0486 0.7248 0.1520; H 0.0350 0.6076 0.1290; H 0.2877 0.6667 0.1766; H 0.3732 0.5039 0.7750; H 0.5481 0.6006 0.8750; H 0.6781 0.4934 0.9461"}, "gas": {"Ga2(OtBu)2(Me)2Cl2": {"search": "The learned potential OrbMol-v2 relaxed 24 shaken starts, with any groups turned, and no other isomer tried. DFT relaxed the shape that it has in the crystal's start, and the potential's lowest. They ended within 0.3 kJ/mol.", "ligand_atoms_at_bonding_distance": "Ga has 1 C and 1 Cl and 2 O (×2)", "dipole_D": 0.0, "structure_Å": "Ga -0.874 -0.517 1.097; Ga 0.874 0.517 -1.097; Cl -0.394 0.346 3.052; Cl 0.394 -0.346 -3.052; O -0.802 0.930 -0.199; O 0.802 -0.930 0.199; C -2.845 0.980 -1.530; C -1.273 2.944 -1.434; C -2.605 2.312 0.602; C 2.605 -2.312 -0.602; C 2.845 -0.980 1.530; C 1.273 -2.944 1.434; C -1.898 1.793 -0.648; C 1.898 -1.793 0.648; C -2.299 -1.841 0.938; C 2.299 1.841 -0.938; H -3.289 0.148 -0.963; H -2.307 0.565 -2.395; H -3.665 1.618 -1.897; H -2.053 3.645 -1.764; H -0.757 2.571 -2.334; H -0.554 3.495 -0.807; H -3.422 2.993 0.320; H -1.901 2.849 1.253; H -3.045 1.483 1.180; H 3.045 -1.483 -1.180; H 3.422 -2.993 -0.320; H 1.901 -2.849 -1.253; H 3.665 -1.618 1.897; H 3.289 -0.148 0.963; H 2.307 -0.565 2.395; H 2.053 -3.645 1.764; H 0.757 -2.571 2.334; H 0.554 -3.495 0.807; H -2.334 -2.228 -0.090; H -3.269 -1.392 1.191; H -2.108 -2.671 1.632; H 3.269 1.392 -1.191; H 2.108 2.671 -1.632; H 2.334 2.228 0.090"}, "GaC5ClH12O (the monomer)": {"search": "The learned potential OrbMol-v2 relaxed 32 shaken starts, with its groups turned and its ligands swung about the metal. DFT relaxed the shape that it has in the crystal's start, and the potential's lowest. They ended within 0.3 kJ/mol.", "net_unpaired_electrons": 0, "ligand_atoms_at_bonding_distance": "Ga has 1 C and 1 Cl and 1 O", "dipole_D": 1.41, "structure_Å": "Ga -0.632 0.485 0.573; Cl 1.031 1.881 0.576; O -0.498 -1.035 -0.350; C -2.260 0.872 1.560; C 0.878 -0.583 -2.313; C 1.839 -1.732 -0.279; C 0.105 -2.891 -1.684; C 0.597 -1.543 -1.154; H -2.975 0.050 1.434; H -2.696 1.809 1.190; H -2.019 0.998 2.624; H -0.037 -0.430 -2.905; H 1.228 0.391 -1.939; H 1.655 -0.992 -2.977; H 1.604 -2.393 0.569; H 2.656 -2.190 -0.858; H 2.195 -0.767 0.110; H 0.873 -3.365 -2.315; H -0.128 -3.566 -0.847; H -0.807 -2.754 -2.284"}}}, "run_times": ["r²SCAN single point on a molecule, to choose its spin, in VASP, 2 runs (20 to 40 atoms): 42 to 83 s each on 16 vCPUs (AMD EPYC).", "rev-vdW-DF2 relaxation of a crystal and its cell in VASP (80 atoms): 433 s on 16 vCPUs (AMD EPYC).", "single points on a crystal, up to r²SCAN+rVV10, in VASP (80 atoms): 325 s on 16 vCPUs (AMD EPYC).", "single points on a crystal, up to PBE0, in VASP (80 atoms): 1,422 s on 16 vCPUs (AMD EPYC).", "rev-vdW-DF2 single point on a molecule in its crystal's shape, in VASP (40 atoms): 101 s on 16 vCPUs (AMD EPYC).", "a search of a molecule's shapes, with the learned potential OrbMol-v2, 2 runs (20 to 40 atoms): 38 to 42 s each on 8 vCPUs (Intel Xeon).", "rev-vdW-DF2 relaxation of a molecule in VASP, 4 runs (20 to 40 atoms): 205 to 651 s each on 16 vCPUs (AMD EPYC).", "single points on a molecule, up to r²SCAN+rVV10, in VASP, 2 runs (20 to 40 atoms): 217 to 442 s each on 16 vCPUs (AMD EPYC).", "single points on a molecule, up to PBE0, in VASP, 2 runs (20 to 40 atoms): 103 to 236 s each on 16 vCPUs (AMD EPYC)."]}